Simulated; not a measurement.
{"fragment": "SiH3", "formula": "SiH3", "covered_by": "CH3O*, 12 in the cell, or 7.9 a nm²", "face": "TaSi₂(10-12)", "about": "Part of a network of reactions for the thermal atomic layer deposition of TaSi2 on itself. The slab was cut from the crystal at rev-vdW-DF2's lattice (a = 4.800, c = 6.586 Å), and is 7.6 Å thick, with its lowest 52% of atoms held and Si outermost. In rev-vdW-DF2 it had the lowest surface energy of 24 endings of 6 low-index faces that aren't polar, each in its smallest cell, at chemical potentials midway between those of the film's equilibria with its two neighbouring solids. In rev-vdW-DF2's tests of this slab with Cl, CO and an adatom, a finer k-mesh than the energies' moved an energy of adsorption by up to 0.009 eV (0.6%), a wider cell (where the site was the same) by 0.01 eV (0.7%), and more held layers by 0.06 eV (3.8%), where the percentages are of those energies' mean size.", "method": "Plane-wave PAW DFT in our DFT code. rev-vdW-DF2 made the structures and vibrations, from starts that learned potentials proposed, and r²SCAN+rVV10, optB88-vdW and RPBE are single points on those structures. optB88-vdW is close kin to rev-vdW-DF2, so their agreement shows little. RPBE has no dispersion, so it binds large fragments too weakly, to the slab and to each other. A star marks what is adsorbed. Energies are electronic, with no zero-point energy unless they say so. PET-MAD ran with D3 dispersion. The slab is Ta27Si60, with its lowest 45 atoms held, in a cell of 1.53 nm² by 25 Å, with a dipole correction. Its k-mesh is 2×2 shifted for structures and 3×3 shifted for energies, which are extrapolated from a Gaussian smearing of 0.2 eV. Each energy had a search for lower electronic states. rev-vdW-DF2's also tested for a magnet, and the other methods have spin only where it found one. In a bond or a structure the slab's atoms are marked (s) and the layer's (l), and z is from the slab's highest atom under the layer alone. Atoms count as bonded within 1.22 times the sum of their covalent radii plus 0.1 Å, and hollows of different stacking aren't told apart. Wavenumbers are with the slab held still, so by the reduced mass the stretch of a bond to one of its atoms is too low, by up to about half where that atom is much the lighter. The layer is held still too, so the stretch of a heavy atom's bond to one of its light atoms can be several times too low. The layer's copies are spectators, and whatever the equation names is added to them. Every structure has that same count, which stay whole on the slab but are arranged anew, and its energy is taken against the layer alone, as its own search arranged it, which needn't be the lowest way. What is added can squeeze the spectators into the rest of a small cell, which can cost more than on a wide face at this coverage. Only a metal atom that is added, bare or in a complex, may bond to spectators, and not if one of its ligands is their like. Any other bond to one counts as another species, and so as another step. Whether such a layer would form, or last at a process's temperature, isn't tested here.", "the_layer_alone_in_rev-vdW-DF2": {"copies_by_their_bonds": {"O to 1 Si and 1 Ta": 7, "O to 1 Si": 5}, "it_rebuilds_the_face": "It moves atoms of the slab by up to about 1.5 Å."}, "known_errors": ["Against 9 binding energies of H, O and small molecules on Ru, Rh and Ir, derived from measurements, the mean absolute error was 0.33 eV (29% of the mean size) in rev-vdW-DF2, 0.49 (43%) in r²SCAN+rVV10, 0.33 (29%) in optB88-vdW and 0.29 (25%) in RPBE. In rev-vdW-DF2, all of them were too strong. RPBE's error is mostly that of NH₃ and two alkanes, which it binds too weakly or not at all. In rev-vdW-DF2, 7 differences between them of over 0.2 eV (0.61 on average) were 25% off, and 100% had the right sign. So rev-vdW-DF2 missed our pass mark (0.2 eV and 25%, with differences under 50% off and 85% right in sign). Trends between faces are barely tested. No measured case had a halogen, a precursor or a large ligand, or was on Mo or a compound.", "That check is of clean faces. Among spectators only two values were checked, water's binding among O on Ru and CO's barrier to burning among O on Rh (with 0.44 of a layer, against the measured 0.5), and the mean absolute error was 0.18 eV (20% of the mean size) in rev-vdW-DF2, 0.33 (37%) in r²SCAN+rVV10, 0.18 (21%) in optB88-vdW and 0.27 (30%) in RPBE. These are too few for a pass.", "A lower arrangement may exist. A fragment that is no step's reactant has seldom had such a start.", "Of 161 random states and tops on covered faces, a search twice as long from another seed found one lower by over 0.1 eV for 29 (18%), by 1.12 eV at most, and only a higher one for 25. It found one for 1 of the 2 that had none.", "In 14 random cases with no spin in the narrower cells, VASP's r²SCAN+rVV10 gave the saddles' heights over their two ends within 0.008 eV of this program's on average (1.0% of their mean size), and 0.04 eV at worst."], "search": "The learned potential PET-MAD relaxed 118 starts, and then 64 changes to the lowest. Some were set aside, as it broke up (14 starts); one of the slab's atoms left its site (11 starts); it bonded to a spectator (2 starts); a spectator broke up (1 start); a spectator rose out of contact with the slab (1 start). Another learned potential relaxed the lowest again. DFT relaxed 5 of the proposed structures.", "reaction": "SiH4(g) → SiH3* + 0.5 H2(g)", "its_energy_eV": {"covered": {"rev-vdW-DF2": -0.33, "r²SCAN+rVV10": -0.35, "optB88-vdW": -0.39, "RPBE": 0.38, "range": "0.77 eV, 212% of their mean size (0.06 eV without RPBE)", "signs": "differ, but only by RPBE's"}, "clean": {"rev-vdW-DF2": -0.89, "r²SCAN+rVV10": -0.98, "optB88-vdW": -0.83, "RPBE": -0.37}}, "rise_from_the_clean_face_eV": {"rev-vdW-DF2": 0.56, "r²SCAN+rVV10": 0.62, "optB88-vdW": 0.43, "RPBE": 0.75, "range": "0.32 eV, 54% of their mean size (0.19 eV without RPBE)", "signs": "agree"}, "in_rev-vdW-DF2": {"bonded": "Si to 1 Si", "bonded_on_the_clean_face": "Si to 1 Si and 1 Ta; H to 1 Ta", "bonds_to_the_slab_Å": {"Si1–Si(s)": [2.39]}, "own_bonds_Å": {"Si1–H2": 1.51, "Si1–H3": 1.5, "Si1–H4": 1.5}, "bader_charge_e": -0.22, "bader_charges_e": {"Si1": 1.76, "H2": -0.66, "H3": -0.66, "H4": -0.66}, "work_function_eV": {"the_layer_alone": 2.8, "with_it": 3.03}, "wavenumbers_cm-1": "135 149 250 288 457 476 842 920 939 2078 2115 2130", "to_the_nearest_spectators_Å": ["H3–H(l) 2.17", "H4–H(l) 2.32", "Si1–H(l) 2.60"], "structure_Å": "Si1 0.00 0.00 1.64; H2 -1.27 0.06 2.46; H3 0.54 -1.38 1.88; H4 0.95 0.92 2.36; Si(s) -0.44 0.60 -0.63; H(l) 1.06 -3.44 1.46; H(l) 2.91 2.00 2.95; H(l) -1.02 2.38 1.86"}, "notes_on_the_results": {"doubts": ["SiH3*, with the layer, moves an atom of the slab by about 1.44 Å, so it doesn't simply lie on the face as that was cut."]}, "run_times": ["a search for a fragment's layers with the learned potential PET-MAD (197 atoms): 11,168 s on 16 vCPUs (AMD EPYC).", "anneals by molecular dynamics, and relaxations with a learned potential, and not DFT (147 atoms): 72 s on one shared H100.", "relaxations with a learned potential, and not DFT, 2 runs (147 to 151 atoms): 1 to 4 s each on one shared H100.", "rev-vdW-DF2 relaxation of a slab in our DFT code, 10 runs (147 to 151 atoms): 260 to 552 s each on 16 vCPUs (AMD EPYC, Intel Xeon).", "rev-vdW-DF2 single point on a slab in our DFT code, with a search for lower electronic states, 5 runs (147 to 151 atoms): 40 to 622 s each on 16 vCPUs (AMD EPYC, Intel Xeon).", "a search for a fragment's poses with the learned potential PET-MAD (91 atoms): 136 s on 16 vCPUs (AMD EPYC).", "a search for a fragment's poses among spectators with the learned potential PET-MAD (151 atoms): 1,688 s on 16 vCPUs (Intel Xeon).", "r²SCAN+rVV10 single point on a slab in our DFT code, with a search for lower electronic states, 3 runs (147 to 151 atoms): 214 to 971 s each on 16 vCPUs (AMD EPYC, Intel Xeon).", "optB88-vdW single point on a slab in our DFT code, with a search for lower electronic states, 3 runs (147 to 151 atoms): 86 to 154 s each on 16 vCPUs (AMD EPYC).", "RPBE single point on a slab in our DFT code, with a search for lower electronic states, 3 runs (147 to 151 atoms): 78 to 102 s each on 16 vCPUs (AMD EPYC, Intel Xeon).", "rev-vdW-DF2 force constants of an adsorbate by finite differences in our DFT code (151 atoms): 1,509 s on 16 vCPUs (Intel Xeon)."]}